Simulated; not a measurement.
{"series": "Short-range repulsion between Hf and another atom", "what_changes": "the other atom's element", "about": "These values are gathered from the members' own records, and the series may have further members that aren't given here. A pair of members is compared in the methods that have both. The methods disagree on it if two put it in opposite orders, each by more than any stated margin, and it's otherwise too close to tell if one is within that margin. Signs are counted likewise. A percentage is null where the mean size is within the margin. Agreement between methods doesn't show that they're right.", "quantities": [{"quantity": "the closest approach at 10 eV, in Å", "methods_and_checks": [{"for": ["H", "He", "Li", "Be", "B", "C", "N", "O", "F", "Ne", "Na", "Mg", "Al", "Si", "P", "S", "Cl", "Ar", "K", "Ca", "Sc", "Ti", "V", "Cr", "Mn", "Fe", "Co", "Ni", "Cu", "Zn", "Ga", "Ge", "As", "Se", "Br", "Kr", "Rb", "Sr", "Y", "Nb", "Mo", "Rh", "Pd", "Ag", "Cd", "In", "Sn", "Sb", "Te", "I", "Xe", "Cs", "Ba", "La", "Lu", "Hf", "Ta", "W", "Re", "Os", "Ir", "Pt", "Au", "Hg", "Tl", "Pb", "Bi"], "about": "All-electron calculations in PySCF, spin-unrestricted, with scalar relativity (spin-free X2C), Gaussian nuclei, density fitting and no spin–orbit coupling. The basis is Dyall's uncontracted all-electron triple-zeta one, to which we added even-tempered diffuse functions, and d and f functions in its gaps. It has no counterpoise correction. Of the functionals, r²SCAN is the main one, and only ωB97M-V has a term for dispersion. At each distance r²SCAN searched the spins and the numbers of filled σ, π, δ and φ orbitals, in the like double-zeta basis, with real orbitals and the symmetry C2v. It moved one electron at a time, tried the neighbouring distances' configurations and orbitals, and tried opposite spins on the two atoms. The other methods ranked up to twelve of its configurations within 2 eV of its lowest, in that basis. Its own lowest few and each of theirs were then run in the triple-zeta basis, where each method gives its lowest. They all start from r²SCAN's orbitals, so they can miss a state that it puts higher or lacks, as where Hartree–Fock would part the two spins further, or slide into another of the same symmetry. No solution's stability was tested, so one may be a saddle point, and too high. For each free atom, up to eight within 2 eV were run in every method. A d-block atom was also run from every high-spin filling of its s and d orbitals, and of their hybrids. Under about 100 eV, Hartree–Fock then made a like search of its own for the pair, and gives the lower of its two results. MP2 and CCSD(T) weren't run on that search's states. The turning point of a head-on collision with that energy in the centre-of-mass frame, by interpolating each method's energies. MP2 and CCSD(T) freeze the inner shells of heavy pairs. Hartree–Fock has no correlation, so it's also tallied apart. Pairs of noble gases missed our check against 26 curves of 14 pairs, which were fitted to the scattering of fast beams between 1954 and 1974, and mostly come from one review (Leonas, Sov. Phys. Usp. 15, 266 (1973)). At the middles of those curves, from 0.4 to 78 eV, r²SCAN's closest approach is off by a mean 5.4% (the mark was 5%, the signed mean is +3.7% and the worst 13%), CCSD(T)'s by 5.4% and the ZBL formula's by 9.7%. In its changes between pairs, of a mean 0.61 Å, r²SCAN is off by 21% (the mark was a third), with the right sign in 219 of the 222 over 0.1 Å. Other pairs are unchecked."}, {"for": ["Tc"], "about": "All-electron calculations in PySCF, spin-unrestricted, with scalar relativity (spin-free X2C), Gaussian nuclei, density fitting and no spin–orbit coupling. The basis is Dyall's uncontracted all-electron triple-zeta one, to which we added even-tempered diffuse functions, and d and f functions in its gaps. It has no counterpoise correction. Of the functionals, r²SCAN is the main one, and only ωB97M-V has a term for dispersion. At each distance r²SCAN searched the spins and the numbers of filled σ, π, δ and φ orbitals, in the like double-zeta basis, with real orbitals and the symmetry C2v. It moved one electron at a time, tried the neighbouring distances' configurations and orbitals, and tried opposite spins on the two atoms. The other methods ranked up to twelve of its configurations within 2 eV of its lowest, in that basis. Its own lowest few and each of theirs were then run in the triple-zeta basis, where each method gives its lowest. They all start from r²SCAN's orbitals, so they can miss a state that it puts higher or lacks, as where Hartree–Fock would part the two spins further, or slide into another of the same symmetry. No solution's stability was tested, so one may be a saddle point, and too high. For each free atom, up to eight within 2 eV were run in every method. A d-block atom was also run from every high-spin filling of its s and d orbitals, and of their hybrids. Under about 100 eV, Hartree–Fock then made a like search of its own for the pair, and gives the lower of its two results. MP2 and CCSD(T) weren't run on that search's states. Since r²SCAN doesn't keep Tc's d⁵s², every method, with MP2 and CCSD(T), was also run under about 15 eV from the free atoms' Hartree–Fock orbitals, with Tc in that state and any spins opposed, and gives its lowest result. The turning point of a head-on collision with that energy in the centre-of-mass frame, by interpolating each method's energies. MP2 and CCSD(T) freeze the inner shells of heavy pairs. Hartree–Fock has no correlation, so it's also tallied apart. Pairs of noble gases missed our check against 26 curves of 14 pairs, which were fitted to the scattering of fast beams between 1954 and 1974, and mostly come from one review (Leonas, Sov. Phys. Usp. 15, 266 (1973)). At the middles of those curves, from 0.4 to 78 eV, r²SCAN's closest approach is off by a mean 5.4% (the mark was 5%, the signed mean is +3.7% and the worst 13%), CCSD(T)'s by 5.4% and the ZBL formula's by 9.7%. In its changes between pairs, of a mean 0.61 Å, r²SCAN is off by 21% (the mark was a third), with the right sign in 219 of the 222 over 0.1 Å. Other pairs are unchecked."}], "members": [{"member": "H", "r²SCAN": 0.976, "LDA": 0.964, "PBE0": 0.977, "ωB97M-V": 0.975, "Hartree–Fock": 1.006, "MP2": 0.968, "CCSD(T)": 0.971}, {"member": "He", "r²SCAN": 1.177, "LDA": 1.155, "PBE0": 1.176, "ωB97M-V": 1.181, "Hartree–Fock": 1.204, "MP2": 1.173, "CCSD(T)": 1.179}, {"member": "Li", "r²SCAN": 1.273, "LDA": 1.242, "PBE0": 1.273, "ωB97M-V": 1.275, "Hartree–Fock": 1.323, "MP2": 1.279, "CCSD(T)": 1.275}, {"member": "Be", "r²SCAN": 1.291, "LDA": 1.258, "PBE0": 1.295, "ωB97M-V": 1.303, "Hartree–Fock": 1.362, "MP2": 1.286, "CCSD(T)": 1.311}, {"member": "B", "r²SCAN": 1.255, "LDA": 1.231, "PBE0": 1.258, "ωB97M-V": 1.263, "Hartree–Fock": 1.314, "MP2": 1.262, "CCSD(T)": 1.278}, {"member": "C", "r²SCAN": 1.21, "LDA": 1.187, "PBE0": 1.21, "ωB97M-V": 1.212, "Hartree–Fock": 1.254, "MP2": 1.204, "CCSD(T)": 1.219}, {"member": "N", "r²SCAN": 1.195, "LDA": 1.174, "PBE0": 1.194, "ωB97M-V": 1.196, "Hartree–Fock": 1.24, "MP2": 1.186, "CCSD(T)": 1.198}, {"member": "O", "r²SCAN": 1.192, "LDA": 1.172, "PBE0": 1.193, "ωB97M-V": 1.194, "Hartree–Fock": 1.228, "MP2": 1.183, "CCSD(T)": 1.192}, {"member": "F", "r²SCAN": 1.253, "LDA": 1.233, "PBE0": 1.255, "ωB97M-V": 1.257, "Hartree–Fock": 1.286, "MP2": 1.247, "CCSD(T)": 1.255}, {"member": "Ne", "r²SCAN": 1.46, "LDA": 1.438, "PBE0": 1.466, "ωB97M-V": 1.469, "Hartree–Fock": 1.492, "MP2": 1.466, "CCSD(T)": 1.468}, {"member": "Na", "r²SCAN": 1.568, "LDA": 1.547, "PBE0": 1.577, "ωB97M-V": 1.583, "Hartree–Fock": 1.618, "MP2": 1.584, "CCSD(T)": 1.581}, {"member": "Mg", "r²SCAN": 1.637, "LDA": 1.609, "PBE0": 1.648, "ωB97M-V": 1.661, "Hartree–Fock": 1.684, "MP2": 1.637, "CCSD(T)": 1.651}, {"member": "Al", "r²SCAN": 1.576, "LDA": 1.551, "PBE0": 1.583, "ωB97M-V": 1.588, "Hartree–Fock": 1.642, "MP2": 1.58, "CCSD(T)": 1.589}, {"member": "Si", "r²SCAN": 1.534, "LDA": 1.503, "PBE0": 1.538, "ωB97M-V": 1.538, "Hartree–Fock": 1.596, "MP2": 1.531, "CCSD(T)": 1.543}, {"member": "P", "r²SCAN": 1.52, "LDA": 1.491, "PBE0": 1.523, "ωB97M-V": 1.524, "Hartree–Fock": 1.59, "MP2": 1.517, "CCSD(T)": 1.529}, {"member": "S", "r²SCAN": 1.494, "LDA": 1.468, "PBE0": 1.496, "ωB97M-V": 1.498, "Hartree–Fock": 1.55, "MP2": 1.485, "CCSD(T)": 1.5}, {"member": "Cl", "r²SCAN": 1.528, "LDA": 1.503, "PBE0": 1.532, "ωB97M-V": 1.537, "Hartree–Fock": 1.583, "MP2": 1.522, "CCSD(T)": 1.537}, {"member": "Ar", "r²SCAN": 1.687, "LDA": 1.655, "PBE0": 1.693, "ωB97M-V": 1.704, "Hartree–Fock": 1.752, "MP2": 1.693, "CCSD(T)": 1.706}, {"member": "K", "r²SCAN": 1.692, "LDA": 1.658, "PBE0": 1.701, "ωB97M-V": 1.716, "Hartree–Fock": 1.79, "MP2": 1.703, "CCSD(T)": 1.724}, {"member": "Ca", "r²SCAN": 1.639, "LDA": 1.607, "PBE0": 1.657, "ωB97M-V": 1.678, "Hartree–Fock": 1.753, "MP2": 1.664, "CCSD(T)": 1.689}, {"member": "Sc", "r²SCAN": 1.549, "LDA": 1.512, "PBE0": 1.558, "ωB97M-V": 1.574, "Hartree–Fock": 1.667, "MP2": 1.546, "CCSD(T)": 1.581}, {"member": "Ti", "r²SCAN": 1.487, "LDA": 1.447, "PBE0": 1.495, "ωB97M-V": 1.51, "Hartree–Fock": 1.63, "MP2": 1.458, "CCSD(T)": 1.506}, {"member": "V", "r²SCAN": 1.455, "LDA": 1.416, "PBE0": 1.465, "ωB97M-V": 1.473, "Hartree–Fock": 1.613, "MP2": 1.393, "CCSD(T)": 1.461}, {"member": "Cr", "r²SCAN": 1.448, "LDA": 1.402, "PBE0": 1.462, "ωB97M-V": 1.468, "Hartree–Fock": 1.618, "MP2": 1.348, "CCSD(T)": 1.447}, {"member": "Mn", "r²SCAN": 1.42, "LDA": 1.375, "PBE0": 1.442, "ωB97M-V": 1.457, "Hartree–Fock": 1.65, "MP2": 1.359, "CCSD(T)": 1.443}, {"member": "Fe", "r²SCAN": 1.389, "LDA": 1.352, "PBE0": 1.406, "ωB97M-V": 1.417, "Hartree–Fock": 1.61, "MP2": 1.341, "CCSD(T)": 1.4}, {"member": "Co", "r²SCAN": 1.403, "LDA": 1.369, "PBE0": 1.419, "ωB97M-V": 1.428, "Hartree–Fock": 1.625, "MP2": 1.352, "CCSD(T)": 1.41}, {"member": "Ni", "r²SCAN": 1.445, "LDA": 1.417, "PBE0": 1.459, "ωB97M-V": 1.468, "Hartree–Fock": 1.615, "MP2": 1.406, "CCSD(T)": 1.45}, {"member": "Cu", "r²SCAN": 1.528, "LDA": 1.506, "PBE0": 1.545, "ωB97M-V": 1.551, "Hartree–Fock": 1.614, "MP2": 1.519, "CCSD(T)": 1.538}, {"member": "Zn", "r²SCAN": 1.64, "LDA": 1.623, "PBE0": 1.659, "ωB97M-V": 1.671, "Hartree–Fock": 1.711, "MP2": 1.652, "CCSD(T)": 1.667}, {"member": "Ga", "r²SCAN": 1.63, "LDA": 1.604, "PBE0": 1.641, "ωB97M-V": 1.649, "Hartree–Fock": 1.706, "MP2": 1.632, "CCSD(T)": 1.645}, {"member": "Ge", "r²SCAN": 1.612, "LDA": 1.581, "PBE0": 1.618, "ωB97M-V": 1.621, "Hartree–Fock": 1.681, "MP2": 1.605, "CCSD(T)": 1.618}, {"member": "As", "r²SCAN": 1.616, "LDA": 1.585, "PBE0": 1.62, "ωB97M-V": 1.624, "Hartree–Fock": 1.687, "MP2": 1.608, "CCSD(T)": 1.622}, {"member": "Se", "r²SCAN": 1.603, "LDA": 1.576, "PBE0": 1.606, "ωB97M-V": 1.61, "Hartree–Fock": 1.661, "MP2": 1.602, "CCSD(T)": 1.614}, {"member": "Br", "r²SCAN": 1.644, "LDA": 1.618, "PBE0": 1.647, "ωB97M-V": 1.654, "Hartree–Fock": 1.699, "MP2": 1.641, "CCSD(T)": 1.655}, {"member": "Kr", "r²SCAN": 1.798, "LDA": 1.765, "PBE0": 1.802, "ωB97M-V": 1.812, "Hartree–Fock": 1.863, "MP2": 1.801, "CCSD(T)": 1.816}, {"member": "Rb", "r²SCAN": 1.802, "LDA": 1.769, "PBE0": 1.808, "ωB97M-V": 1.822, "Hartree–Fock": 1.892, "MP2": 1.808, "CCSD(T)": 1.829}, {"member": "Sr", "r²SCAN": 1.764, "LDA": 1.738, "PBE0": 1.777, "ωB97M-V": 1.802, "Hartree–Fock": 1.859, "MP2": 1.776, "CCSD(T)": 1.806}, {"member": "Y", "r²SCAN": 1.678, "LDA": 1.644, "PBE0": 1.681, "ωB97M-V": 1.697, "Hartree–Fock": 1.77, "MP2": 1.664, "CCSD(T)": 1.697}, {"member": "Nb", "r²SCAN": 1.57, "LDA": 1.534, "PBE0": 1.572, "ωB97M-V": 1.578, "Hartree–Fock": 1.664, "MP2": 1.532, "CCSD(T)": 1.57}, {"member": "Mo", "r²SCAN": 1.55, "LDA": 1.508, "PBE0": 1.552, "ωB97M-V": 1.556, "Hartree–Fock": 1.666, "MP2": 1.5, "CCSD(T)": 1.546}, {"member": "Tc", "r²SCAN": 1.505, "LDA": 1.473, "PBE0": 1.508, "ωB97M-V": 1.517, "Hartree–Fock": 1.622, "MP2": 1.471, "CCSD(T)": 1.509}, {"member": "Rh", "r²SCAN": 1.514, "LDA": 1.486, "PBE0": 1.519, "ωB97M-V": 1.524, "Hartree–Fock": 1.59, "MP2": 1.484, "CCSD(T)": 1.515}, {"member": "Pd", "r²SCAN": 1.577, "LDA": 1.557, "PBE0": 1.589, "ωB97M-V": 1.603, "Hartree–Fock": 1.639, "MP2": 1.562, "CCSD(T)": 1.587}, {"member": "Ag", "r²SCAN": 1.689, "LDA": 1.663, "PBE0": 1.703, "ωB97M-V": 1.711, "Hartree–Fock": 1.767, "MP2": 1.683, "CCSD(T)": 1.7}, {"member": "Cd", "r²SCAN": 1.793, "LDA": 1.771, "PBE0": 1.806, "ωB97M-V": 1.82, "Hartree–Fock": 1.858, "MP2": 1.798, "CCSD(T)": 1.818}, {"member": "In", "r²SCAN": 1.795, "LDA": 1.762, "PBE0": 1.803, "ωB97M-V": 1.808, "Hartree–Fock": 1.865, "MP2": 1.801, "CCSD(T)": 1.807}, {"member": "Sn", "r²SCAN": 1.771, "LDA": 1.733, "PBE0": 1.774, "ωB97M-V": 1.778, "Hartree–Fock": 1.852, "MP2": 1.752, "CCSD(T)": 1.771}, {"member": "Sb", "r²SCAN": 1.779, "LDA": 1.741, "PBE0": 1.78, "ωB97M-V": 1.785, "Hartree–Fock": 1.856, "MP2": 1.769, "CCSD(T)": 1.784}, {"member": "Te", "r²SCAN": 1.768, "LDA": 1.737, "PBE0": 1.77, "ωB97M-V": 1.776, "Hartree–Fock": 1.833, "MP2": 1.757, "CCSD(T)": 1.774}, {"member": "I", "r²SCAN": 1.803, "LDA": 1.772, "PBE0": 1.805, "ωB97M-V": 1.813, "Hartree–Fock": 1.864, "MP2": 1.791, "CCSD(T)": 1.81}, {"member": "Xe", "r²SCAN": 1.931, "LDA": 1.897, "PBE0": 1.936, "ωB97M-V": 1.947, "Hartree–Fock": 2.005, "MP2": 1.935, "CCSD(T)": 1.951}, {"member": "Cs", "r²SCAN": 1.901, "LDA": 1.87, "PBE0": 1.908, "ωB97M-V": 1.922, "Hartree–Fock": 1.997, "MP2": 1.911, "CCSD(T)": 1.93}, {"member": "Ba", "r²SCAN": 1.835, "LDA": 1.81, "PBE0": 1.847, "ωB97M-V": 1.867, "Hartree–Fock": 1.935, "MP2": 1.847, "CCSD(T)": 1.875}, {"member": "La", "r²SCAN": 1.744, "LDA": 1.707, "PBE0": 1.748, "ωB97M-V": 1.758, "Hartree–Fock": 1.851, "MP2": 1.741, "CCSD(T)": 1.774}, {"member": "Lu", "r²SCAN": 1.68, "LDA": 1.649, "PBE0": 1.694, "ωB97M-V": 1.709, "Hartree–Fock": 1.779}, {"member": "Hf", "r²SCAN": 1.638, "LDA": 1.607, "PBE0": 1.647, "ωB97M-V": 1.664, "Hartree–Fock": 1.734}, {"member": "Ta", "r²SCAN": 1.605, "LDA": 1.573, "PBE0": 1.612, "ωB97M-V": 1.627, "Hartree–Fock": 1.696}, {"member": "W", "r²SCAN": 1.588, "LDA": 1.55, "PBE0": 1.594, "ωB97M-V": 1.602, "Hartree–Fock": 1.695}, {"member": "Re", "r²SCAN": 1.561, "LDA": 1.53, "PBE0": 1.569, "ωB97M-V": 1.586, "Hartree–Fock": 1.686}, {"member": "Os", "r²SCAN": 1.54, "LDA": 1.512, "PBE0": 1.545, "ωB97M-V": 1.557, "Hartree–Fock": 1.626}, {"member": "Ir", "r²SCAN": 1.552, "LDA": 1.525, "PBE0": 1.557, "ωB97M-V": 1.566, "Hartree–Fock": 1.627}, {"member": "Pt", "r²SCAN": 1.596, "LDA": 1.57, "PBE0": 1.604, "ωB97M-V": 1.61, "Hartree–Fock": 1.672, "MP2": 1.577, "CCSD(T)": 1.6}, {"member": "Au", "r²SCAN": 1.694, "LDA": 1.669, "PBE0": 1.705, "ωB97M-V": 1.713, "Hartree–Fock": 1.768, "MP2": 1.686, "CCSD(T)": 1.704}, {"member": "Hg", "r²SCAN": 1.825, "LDA": 1.795, "PBE0": 1.837, "ωB97M-V": 1.842, "Hartree–Fock": 1.887, "MP2": 1.821, "CCSD(T)": 1.841}, {"member": "Tl", "r²SCAN": 1.836, "LDA": 1.801, "PBE0": 1.842, "ωB97M-V": 1.846, "Hartree–Fock": 1.902, "MP2": 1.838, "CCSD(T)": 1.846}, {"member": "Pb", "r²SCAN": 1.824, "LDA": 1.784, "PBE0": 1.824, "ωB97M-V": 1.828, "Hartree–Fock": 1.905, "MP2": 1.803, "CCSD(T)": 1.823}, {"member": "Bi", "r²SCAN": 1.838, "LDA": 1.798, "PBE0": 1.838, "ωB97M-V": 1.843, "Hartree–Fock": 1.916, "MP2": 1.826, "CCSD(T)": 1.842}], "agreement": {"margin": 0.005, "all methods but Hartree–Fock": {"on_each_member's_sign": {"agree": 68, "disagree": 0}, "on_each_pair's_order": {"agree": 2167, "disagree": 31, "too_close_to_tell": 80}}, "all methods": {"on_each_member's_sign": {"agree": 68, "disagree": 0}, "on_each_pair's_order": {"agree": 2045, "disagree": 133, "too_close_to_tell": 100}}, "LDA against r²SCAN": {"on_each_member's_sign": {"agree": 68, "disagree": 0}, "on_each_pair's_order": {"agree": 2213, "disagree": 1, "too_close_to_tell": 64}, "mean_difference": -0.03, "mean_absolute_difference_as_percent_of_the_mean_size": 1.9, "mean_absolute_difference_in_changes_between_members_as_percent_of_their_mean_size": 3.5}, "PBE0 against r²SCAN": {"on_each_member's_sign": {"agree": 68, "disagree": 0}, "on_each_pair's_order": {"agree": 2220, "disagree": 1, "too_close_to_tell": 57}, "mean_difference": 0.00696, "mean_absolute_difference_as_percent_of_the_mean_size": 0.4, "mean_absolute_difference_in_changes_between_members_as_percent_of_their_mean_size": 2.8}, "ωB97M-V against r²SCAN": {"on_each_member's_sign": {"agree": 68, "disagree": 0}, "on_each_pair's_order": {"agree": 2208, "disagree": 9, "too_close_to_tell": 61}, "mean_difference": 0.0154, "mean_absolute_difference_as_percent_of_the_mean_size": 1.0, "mean_absolute_difference_in_changes_between_members_as_percent_of_their_mean_size": 5.0}, "MP2 against r²SCAN": {"on_each_member's_sign": {"agree": 61, "disagree": 0}, "on_each_pair's_order": {"agree": 1766, "disagree": 16, "too_close_to_tell": 48}, "mean_difference": -0.0105, "mean_absolute_difference_as_percent_of_the_mean_size": 1.0, "mean_absolute_difference_in_changes_between_members_as_percent_of_their_mean_size": 9.5}, "CCSD(T) against r²SCAN": {"on_each_member's_sign": {"agree": 61, "disagree": 0}, "on_each_pair's_order": {"agree": 1775, "disagree": 6, "too_close_to_tell": 49}, "mean_difference": 0.0126, "mean_absolute_difference_as_percent_of_the_mean_size": 0.8, "mean_absolute_difference_in_changes_between_members_as_percent_of_their_mean_size": 5.4}, "Hartree–Fock against r²SCAN": {"on_each_member's_sign": {"agree": 68, "disagree": 0}, "on_each_pair's_order": {"agree": 2086, "disagree": 102, "too_close_to_tell": 90}, "mean_difference": 0.0857, "mean_absolute_difference_as_percent_of_the_mean_size": 5.4, "mean_absolute_difference_in_changes_between_members_as_percent_of_their_mean_size": 19.6}}}, {"quantity": "the closest approach at 100 eV, in Å", "methods_and_checks": [{"for": ["H", "He", "Li", "Be", "B", "C", "N", "O", "F", "Ne", "Na", "Mg", "Al", "Si", "P", "S", "Cl", "Ar", "K", "Ca", "Sc", "Ti", "V", "Cr", "Mn", "Fe", "Co", "Ni", "Cu", "Zn", "Ga", "Ge", "As", "Se", "Br", "Kr", "Rb", "Sr", "Y", "Nb", "Mo", "Rh", "Pd", "Ag", "Cd", "In", "Sn", "Sb", "Te", "I", "Xe", "Cs", "Ba", "La", "Lu", "Hf", "Ta", "W", "Re", "Os", "Ir", "Pt", "Au", "Hg", "Tl", "Pb", "Bi"], "about": "All-electron calculations in PySCF, spin-unrestricted, with scalar relativity (spin-free X2C), Gaussian nuclei, density fitting and no spin–orbit coupling. The basis is Dyall's uncontracted all-electron triple-zeta one, to which we added even-tempered diffuse functions, and d and f functions in its gaps. It has no counterpoise correction. Of the functionals, r²SCAN is the main one, and only ωB97M-V has a term for dispersion. At each distance r²SCAN searched the spins and the numbers of filled σ, π, δ and φ orbitals, in the like double-zeta basis, with real orbitals and the symmetry C2v. It moved one electron at a time, tried the neighbouring distances' configurations and orbitals, and tried opposite spins on the two atoms. The other methods ranked up to twelve of its configurations within 2 eV of its lowest, in that basis. Its own lowest few and each of theirs were then run in the triple-zeta basis, where each method gives its lowest. They all start from r²SCAN's orbitals, so they can miss a state that it puts higher or lacks, as where Hartree–Fock would part the two spins further, or slide into another of the same symmetry. No solution's stability was tested, so one may be a saddle point, and too high. For each free atom, up to eight within 2 eV were run in every method. A d-block atom was also run from every high-spin filling of its s and d orbitals, and of their hybrids. Under about 100 eV, Hartree–Fock then made a like search of its own for the pair, and gives the lower of its two results. MP2 and CCSD(T) weren't run on that search's states. The turning point of a head-on collision with that energy in the centre-of-mass frame, by interpolating each method's energies. MP2 and CCSD(T) freeze the inner shells of heavy pairs. Hartree–Fock has no correlation, so it's also tallied apart. Pairs of noble gases missed our check against 26 curves of 14 pairs, which were fitted to the scattering of fast beams between 1954 and 1974, and mostly come from one review (Leonas, Sov. Phys. Usp. 15, 266 (1973)). At the middles of those curves, from 0.4 to 78 eV, r²SCAN's closest approach is off by a mean 5.4% (the mark was 5%, the signed mean is +3.7% and the worst 13%), CCSD(T)'s by 5.4% and the ZBL formula's by 9.7%. In its changes between pairs, of a mean 0.61 Å, r²SCAN is off by 21% (the mark was a third), with the right sign in 219 of the 222 over 0.1 Å. Other pairs are unchecked."}, {"for": ["Tc"], "about": "All-electron calculations in PySCF, spin-unrestricted, with scalar relativity (spin-free X2C), Gaussian nuclei, density fitting and no spin–orbit coupling. The basis is Dyall's uncontracted all-electron triple-zeta one, to which we added even-tempered diffuse functions, and d and f functions in its gaps. It has no counterpoise correction. Of the functionals, r²SCAN is the main one, and only ωB97M-V has a term for dispersion. At each distance r²SCAN searched the spins and the numbers of filled σ, π, δ and φ orbitals, in the like double-zeta basis, with real orbitals and the symmetry C2v. It moved one electron at a time, tried the neighbouring distances' configurations and orbitals, and tried opposite spins on the two atoms. The other methods ranked up to twelve of its configurations within 2 eV of its lowest, in that basis. Its own lowest few and each of theirs were then run in the triple-zeta basis, where each method gives its lowest. They all start from r²SCAN's orbitals, so they can miss a state that it puts higher or lacks, as where Hartree–Fock would part the two spins further, or slide into another of the same symmetry. No solution's stability was tested, so one may be a saddle point, and too high. For each free atom, up to eight within 2 eV were run in every method. A d-block atom was also run from every high-spin filling of its s and d orbitals, and of their hybrids. Under about 100 eV, Hartree–Fock then made a like search of its own for the pair, and gives the lower of its two results. MP2 and CCSD(T) weren't run on that search's states. Since r²SCAN doesn't keep Tc's d⁵s², every method, with MP2 and CCSD(T), was also run under about 15 eV from the free atoms' Hartree–Fock orbitals, with Tc in that state and any spins opposed, and gives its lowest result. The turning point of a head-on collision with that energy in the centre-of-mass frame, by interpolating each method's energies. MP2 and CCSD(T) freeze the inner shells of heavy pairs. Hartree–Fock has no correlation, so it's also tallied apart. Pairs of noble gases missed our check against 26 curves of 14 pairs, which were fitted to the scattering of fast beams between 1954 and 1974, and mostly come from one review (Leonas, Sov. Phys. Usp. 15, 266 (1973)). At the middles of those curves, from 0.4 to 78 eV, r²SCAN's closest approach is off by a mean 5.4% (the mark was 5%, the signed mean is +3.7% and the worst 13%), CCSD(T)'s by 5.4% and the ZBL formula's by 9.7%. In its changes between pairs, of a mean 0.61 Å, r²SCAN is off by 21% (the mark was a third), with the right sign in 219 of the 222 over 0.1 Å. Other pairs are unchecked."}], "members": [{"member": "H", "r²SCAN": 0.54, "LDA": 0.539, "PBE0": 0.54, "ωB97M-V": 0.54, "Hartree–Fock": 0.542, "MP2": 0.538, "CCSD(T)": 0.539}, {"member": "He", "r²SCAN": 0.662, "LDA": 0.66, "PBE0": 0.662, "ωB97M-V": 0.662, "Hartree–Fock": 0.665, "MP2": 0.659, "CCSD(T)": 0.661}, {"member": "Li", "r²SCAN": 0.741, "LDA": 0.737, "PBE0": 0.742, "ωB97M-V": 0.742, "Hartree–Fock": 0.749, "MP2": 0.739, "CCSD(T)": 0.741}, {"member": "Be", "r²SCAN": 0.79, "LDA": 0.785, "PBE0": 0.791, "ωB97M-V": 0.792, "Hartree–Fock": 0.798, "MP2": 0.788, "CCSD(T)": 0.792}, {"member": "B", "r²SCAN": 0.816, "LDA": 0.812, "PBE0": 0.817, "ωB97M-V": 0.818, "Hartree–Fock": 0.823, "MP2": 0.816, "CCSD(T)": 0.818}, {"member": "C", "r²SCAN": 0.832, "LDA": 0.828, "PBE0": 0.833, "ωB97M-V": 0.834, "Hartree–Fock": 0.838, "MP2": 0.831, "CCSD(T)": 0.833}, {"member": "N", "r²SCAN": 0.847, "LDA": 0.842, "PBE0": 0.847, "ωB97M-V": 0.848, "Hartree–Fock": 0.853, "MP2": 0.845, "CCSD(T)": 0.847}, {"member": "O", "r²SCAN": 0.859, "LDA": 0.855, "PBE0": 0.86, "ωB97M-V": 0.861, "Hartree–Fock": 0.865, "MP2": 0.856, "CCSD(T)": 0.859}, {"member": "F", "r²SCAN": 0.885, "LDA": 0.881, "PBE0": 0.886, "ωB97M-V": 0.888, "Hartree–Fock": 0.891, "MP2": 0.883, "CCSD(T)": 0.886}, {"member": "Ne", "r²SCAN": 0.936, "LDA": 0.932, "PBE0": 0.937, "ωB97M-V": 0.938, "Hartree–Fock": 0.941, "MP2": 0.935, "CCSD(T)": 0.936}, {"member": "Na", "r²SCAN": 0.979, "LDA": 0.972, "PBE0": 0.979, "ωB97M-V": 0.98, "Hartree–Fock": 0.986, "MP2": 0.977, "CCSD(T)": 0.979}, {"member": "Mg", "r²SCAN": 1.014, "LDA": 1.01, "PBE0": 1.016, "ωB97M-V": 1.018, "Hartree–Fock": 1.022, "MP2": 1.015, "CCSD(T)": 1.017}, {"member": "Al", "r²SCAN": 1.03, "LDA": 1.025, "PBE0": 1.031, "ωB97M-V": 1.033, "Hartree–Fock": 1.039, "MP2": 1.03, "CCSD(T)": 1.033}, {"member": "Si", "r²SCAN": 1.035, "LDA": 1.029, "PBE0": 1.036, "ωB97M-V": 1.037, "Hartree–Fock": 1.046, "MP2": 1.036, "CCSD(T)": 1.039}, {"member": "P", "r²SCAN": 1.039, "LDA": 1.033, "PBE0": 1.04, "ωB97M-V": 1.041, "Hartree–Fock": 1.05, "MP2": 1.038, "CCSD(T)": 1.042}, {"member": "S", "r²SCAN": 1.044, "LDA": 1.038, "PBE0": 1.045, "ωB97M-V": 1.046, "Hartree–Fock": 1.056, "MP2": 1.042, "CCSD(T)": 1.046}, {"member": "Cl", "r²SCAN": 1.058, "LDA": 1.051, "PBE0": 1.059, "ωB97M-V": 1.061, "Hartree–Fock": 1.071, "MP2": 1.055, "CCSD(T)": 1.06}, {"member": "Ar", "r²SCAN": 1.083, "LDA": 1.076, "PBE0": 1.085, "ωB97M-V": 1.087, "Hartree–Fock": 1.098, "MP2": 1.08, "CCSD(T)": 1.086}, {"member": "K", "r²SCAN": 1.085, "LDA": 1.078, "PBE0": 1.087, "ωB97M-V": 1.09, "Hartree–Fock": 1.105, "MP2": 1.082, "CCSD(T)": 1.089}, {"member": "Ca", "r²SCAN": 1.078, "LDA": 1.071, "PBE0": 1.081, "ωB97M-V": 1.083, "Hartree–Fock": 1.098, "MP2": 1.076, "CCSD(T)": 1.084}, {"member": "Sc", "r²SCAN": 1.063, "LDA": 1.056, "PBE0": 1.065, "ωB97M-V": 1.068, "Hartree–Fock": 1.083}, {"member": "Ti", "r²SCAN": 1.05, "LDA": 1.043, "PBE0": 1.053, "ωB97M-V": 1.055, "Hartree–Fock": 1.072}, {"member": "V", "r²SCAN": 1.041, "LDA": 1.034, "PBE0": 1.043, "ωB97M-V": 1.044, "Hartree–Fock": 1.061, "MP2": 1.03, "CCSD(T)": 1.042}, {"member": "Cr", "r²SCAN": 1.034, "LDA": 1.027, "PBE0": 1.035, "ωB97M-V": 1.036, "Hartree–Fock": 1.054, "MP2": 1.022, "CCSD(T)": 1.034}, {"member": "Mn", "r²SCAN": 1.03, "LDA": 1.023, "PBE0": 1.032, "ωB97M-V": 1.034, "Hartree–Fock": 1.051, "MP2": 1.025, "CCSD(T)": 1.033}, {"member": "Fe", "r²SCAN": 1.029, "LDA": 1.022, "PBE0": 1.031, "ωB97M-V": 1.032, "Hartree–Fock": 1.046, "MP2": 1.023, "CCSD(T)": 1.03}, {"member": "Co", "r²SCAN": 1.035, "LDA": 1.03, "PBE0": 1.037, "ωB97M-V": 1.039, "Hartree–Fock": 1.049, "MP2": 1.03, "CCSD(T)": 1.036}, {"member": "Ni", "r²SCAN": 1.048, "LDA": 1.043, "PBE0": 1.049, "ωB97M-V": 1.051, "Hartree–Fock": 1.058, "MP2": 1.043, "CCSD(T)": 1.047}, {"member": "Cu", "r²SCAN": 1.068, "LDA": 1.066, "PBE0": 1.07, "ωB97M-V": 1.072, "Hartree–Fock": 1.074, "MP2": 1.067, "CCSD(T)": 1.069}, {"member": "Zn", "r²SCAN": 1.095, "LDA": 1.092, "PBE0": 1.097, "ωB97M-V": 1.099, "Hartree–Fock": 1.101, "MP2": 1.094, "CCSD(T)": 1.097}, {"member": "Ga", "r²SCAN": 1.111, "LDA": 1.107, "PBE0": 1.113, "ωB97M-V": 1.114, "Hartree–Fock": 1.12, "MP2": 1.11, "CCSD(T)": 1.113}, {"member": "Ge", "r²SCAN": 1.121, "LDA": 1.116, "PBE0": 1.123, "ωB97M-V": 1.125, "Hartree–Fock": 1.131, "MP2": 1.12, "CCSD(T)": 1.124}, {"member": "As", "r²SCAN": 1.132, "LDA": 1.126, "PBE0": 1.133, "ωB97M-V": 1.135, "Hartree–Fock": 1.143, "MP2": 1.13, "CCSD(T)": 1.134}, {"member": "Se", "r²SCAN": 1.143, "LDA": 1.137, "PBE0": 1.145, "ωB97M-V": 1.146, "Hartree–Fock": 1.154, "MP2": 1.145, "CCSD(T)": 1.148}, {"member": "Br", "r²SCAN": 1.161, "LDA": 1.155, "PBE0": 1.162, "ωB97M-V": 1.164, "Hartree–Fock": 1.173, "MP2": 1.161, "CCSD(T)": 1.164}, {"member": "Kr", "r²SCAN": 1.187, "LDA": 1.18, "PBE0": 1.188, "ωB97M-V": 1.191, "Hartree–Fock": 1.201, "MP2": 1.185, "CCSD(T)": 1.19}, {"member": "Rb", "r²SCAN": 1.191, "LDA": 1.183, "PBE0": 1.192, "ωB97M-V": 1.195, "Hartree–Fock": 1.208, "MP2": 1.189, "CCSD(T)": 1.195}, {"member": "Sr", "r²SCAN": 1.187, "LDA": 1.181, "PBE0": 1.189, "ωB97M-V": 1.192, "Hartree–Fock": 1.204, "MP2": 1.185, "CCSD(T)": 1.192}, {"member": "Y", "r²SCAN": 1.174, "LDA": 1.168, "PBE0": 1.176, "ωB97M-V": 1.179, "Hartree–Fock": 1.191, "MP2": 1.171, "CCSD(T)": 1.179}, {"member": "Nb", "r²SCAN": 1.152, "LDA": 1.146, "PBE0": 1.153, "ωB97M-V": 1.154, "Hartree–Fock": 1.168}, {"member": "Mo", "r²SCAN": 1.144, "LDA": 1.137, "PBE0": 1.144, "ωB97M-V": 1.145, "Hartree–Fock": 1.16}, {"member": "Tc", "r²SCAN": 1.138, "LDA": 1.131, "PBE0": 1.138, "ωB97M-V": 1.14, "Hartree–Fock": 1.152, "MP2": 1.131, "CCSD(T)": 1.139}, {"member": "Rh", "r²SCAN": 1.146, "LDA": 1.141, "PBE0": 1.147, "ωB97M-V": 1.148, "Hartree–Fock": 1.155, "MP2": 1.14, "CCSD(T)": 1.146}, {"member": "Pd", "r²SCAN": 1.162, "LDA": 1.158, "PBE0": 1.164, "ωB97M-V": 1.166, "Hartree–Fock": 1.168, "MP2": 1.158, "CCSD(T)": 1.162}, {"member": "Ag", "r²SCAN": 1.186, "LDA": 1.181, "PBE0": 1.187, "ωB97M-V": 1.189, "Hartree–Fock": 1.193, "MP2": 1.183, "CCSD(T)": 1.187}, {"member": "Cd", "r²SCAN": 1.21, "LDA": 1.206, "PBE0": 1.212, "ωB97M-V": 1.213, "Hartree–Fock": 1.218, "MP2": 1.209, "CCSD(T)": 1.212}, {"member": "In", "r²SCAN": 1.225, "LDA": 1.22, "PBE0": 1.226, "ωB97M-V": 1.228, "Hartree–Fock": 1.234, "MP2": 1.224, "CCSD(T)": 1.228}, {"member": "Sn", "r²SCAN": 1.237, "LDA": 1.231, "PBE0": 1.238, "ωB97M-V": 1.24, "Hartree–Fock": 1.249, "MP2": 1.236, "CCSD(T)": 1.24}, {"member": "Sb", "r²SCAN": 1.246, "LDA": 1.238, "PBE0": 1.246, "ωB97M-V": 1.249, "Hartree–Fock": 1.259, "MP2": 1.245, "CCSD(T)": 1.249}, {"member": "Te", "r²SCAN": 1.254, "LDA": 1.246, "PBE0": 1.255, "ωB97M-V": 1.257, "Hartree–Fock": 1.268, "MP2": 1.252, "CCSD(T)": 1.257}, {"member": "I", "r²SCAN": 1.267, "LDA": 1.259, "PBE0": 1.268, "ωB97M-V": 1.271, "Hartree–Fock": 1.283, "MP2": 1.264, "CCSD(T)": 1.27}, {"member": "Xe", "r²SCAN": 1.287, "LDA": 1.279, "PBE0": 1.289, "ωB97M-V": 1.292, "Hartree–Fock": 1.304, "MP2": 1.289, "CCSD(T)": 1.294}, {"member": "Cs", "r²SCAN": 1.285, "LDA": 1.276, "PBE0": 1.287, "ωB97M-V": 1.29, "Hartree–Fock": 1.304, "MP2": 1.287, "CCSD(T)": 1.293}, {"member": "Ba", "r²SCAN": 1.271, "LDA": 1.264, "PBE0": 1.274, "ωB97M-V": 1.277, "Hartree–Fock": 1.294, "MP2": 1.274, "CCSD(T)": 1.281}, {"member": "La", "r²SCAN": 1.249, "LDA": 1.241, "PBE0": 1.252, "ωB97M-V": 1.254, "Hartree–Fock": 1.276, "MP2": 1.251, "CCSD(T)": 1.259}, {"member": "Lu", "r²SCAN": 1.19, "LDA": 1.185, "PBE0": 1.193, "ωB97M-V": 1.195, "Hartree–Fock": 1.206}, {"member": "Hf", "r²SCAN": 1.189, "LDA": 1.183, "PBE0": 1.191, "ωB97M-V": 1.194, "Hartree–Fock": 1.205}, {"member": "Ta", "r²SCAN": 1.186, "LDA": 1.18, "PBE0": 1.187, "ωB97M-V": 1.189, "Hartree–Fock": 1.201}, {"member": "W", "r²SCAN": 1.182, "LDA": 1.175, "PBE0": 1.183, "ωB97M-V": 1.184, "Hartree–Fock": 1.197}, {"member": "Re", "r²SCAN": 1.182, "LDA": 1.176, "PBE0": 1.183, "ωB97M-V": 1.185, "Hartree–Fock": 1.195}, {"member": "Os", "r²SCAN": 1.184, "LDA": 1.178, "PBE0": 1.185, "ωB97M-V": 1.186, "Hartree–Fock": 1.194}, {"member": "Ir", "r²SCAN": 1.192, "LDA": 1.186, "PBE0": 1.193, "ωB97M-V": 1.194, "Hartree–Fock": 1.201}, {"member": "Pt", "r²SCAN": 1.206, "LDA": 1.201, "PBE0": 1.207, "ωB97M-V": 1.209, "Hartree–Fock": 1.214, "MP2": 1.202, "CCSD(T)": 1.207}, {"member": "Au", "r²SCAN": 1.229, "LDA": 1.224, "PBE0": 1.23, "ωB97M-V": 1.232, "Hartree–Fock": 1.236, "MP2": 1.226, "CCSD(T)": 1.23}, {"member": "Hg", "r²SCAN": 1.255, "LDA": 1.251, "PBE0": 1.256, "ωB97M-V": 1.258, "Hartree–Fock": 1.262, "MP2": 1.254, "CCSD(T)": 1.258}, {"member": "Tl", "r²SCAN": 1.271, "LDA": 1.265, "PBE0": 1.272, "ωB97M-V": 1.274, "Hartree–Fock": 1.279, "MP2": 1.269, "CCSD(T)": 1.274}, {"member": "Pb", "r²SCAN": 1.285, "LDA": 1.278, "PBE0": 1.286, "ωB97M-V": 1.287, "Hartree–Fock": 1.295, "MP2": 1.283, "CCSD(T)": 1.287}, {"member": "Bi", "r²SCAN": 1.295, "LDA": 1.288, "PBE0": 1.296, "ωB97M-V": 1.298, "Hartree–Fock": 1.308, "MP2": 1.294, "CCSD(T)": 1.298}], "agreement": {"margin": 0.005, "all methods but Hartree–Fock": {"on_each_member's_sign": {"agree": 68, "disagree": 0}, "on_each_pair's_order": {"agree": 2175, "disagree": 1, "too_close_to_tell": 102}}, "all methods": {"on_each_member's_sign": {"agree": 68, "disagree": 0}, "on_each_pair's_order": {"agree": 2153, "disagree": 7, "too_close_to_tell": 118}}, "LDA against r²SCAN": {"on_each_member's_sign": {"agree": 68, "disagree": 0}, "on_each_pair's_order": {"agree": 2187, "disagree": 0, "too_close_to_tell": 91}, "mean_difference": -0.00575, "mean_absolute_difference_as_percent_of_the_mean_size": 0.5, "mean_absolute_difference_in_changes_between_members_as_percent_of_their_mean_size": 1.0}, "PBE0 against r²SCAN": {"on_each_member's_sign": {"agree": 68, "disagree": 0}, "on_each_pair's_order": {"agree": 2192, "disagree": 0, "too_close_to_tell": 86}, "mean_difference": 0.00134, "mean_absolute_difference_as_percent_of_the_mean_size": 0.1, "mean_absolute_difference_in_changes_between_members_as_percent_of_their_mean_size": 0.5}, "ωB97M-V against r²SCAN": {"on_each_member's_sign": {"agree": 68, "disagree": 0}, "on_each_pair's_order": {"agree": 2187, "disagree": 0, "too_close_to_tell": 91}, "mean_difference": 0.00309, "mean_absolute_difference_as_percent_of_the_mean_size": 0.3, "mean_absolute_difference_in_changes_between_members_as_percent_of_their_mean_size": 0.9}, "MP2 against r²SCAN": {"on_each_member's_sign": {"agree": 57, "disagree": 0}, "on_each_pair's_order": {"agree": 1546, "disagree": 1, "too_close_to_tell": 49}, "mean_difference": -0.00214, "mean_absolute_difference_as_percent_of_the_mean_size": 0.2, "mean_absolute_difference_in_changes_between_members_as_percent_of_their_mean_size": 1.5}, "CCSD(T) against r²SCAN": {"on_each_member's_sign": {"agree": 57, "disagree": 0}, "on_each_pair's_order": {"agree": 1546, "disagree": 0, "too_close_to_tell": 50}, "mean_difference": 0.00247, "mean_absolute_difference_as_percent_of_the_mean_size": 0.2, "mean_absolute_difference_in_changes_between_members_as_percent_of_their_mean_size": 1.4}, "Hartree–Fock against r²SCAN": {"on_each_member's_sign": {"agree": 68, "disagree": 0}, "on_each_pair's_order": {"agree": 2167, "disagree": 1, "too_close_to_tell": 110}, "mean_difference": 0.0122, "mean_absolute_difference_as_percent_of_the_mean_size": 1.1, "mean_absolute_difference_in_changes_between_members_as_percent_of_their_mean_size": 3.6}}}, {"quantity": "the closest approach at 100 eV less the ZBL formula's, in % of that", "methods_and_checks": [{"for": ["H", "He", "Li", "Be", "B", "C", "N", "O", "F", "Ne", "Na", "Mg", "Al", "Si", "P", "S", "Cl", "Ar", "K", "Ca", "Sc", "Ti", "V", "Cr", "Mn", "Fe", "Co", "Ni", "Cu", "Zn", "Ga", "Ge", "As", "Se", "Br", "Kr", "Rb", "Sr", "Y", "Nb", "Mo", "Rh", "Pd", "Ag", "Cd", "In", "Sn", "Sb", "Te", "I", "Xe", "Cs", "Ba", "La", "Lu", "Hf", "Ta", "W", "Re", "Os", "Ir", "Pt", "Au", "Hg", "Tl", "Pb", "Bi"], "about": "All-electron calculations in PySCF, spin-unrestricted, with scalar relativity (spin-free X2C), Gaussian nuclei, density fitting and no spin–orbit coupling. The basis is Dyall's uncontracted all-electron triple-zeta one, to which we added even-tempered diffuse functions, and d and f functions in its gaps. It has no counterpoise correction. Of the functionals, r²SCAN is the main one, and only ωB97M-V has a term for dispersion. At each distance r²SCAN searched the spins and the numbers of filled σ, π, δ and φ orbitals, in the like double-zeta basis, with real orbitals and the symmetry C2v. It moved one electron at a time, tried the neighbouring distances' configurations and orbitals, and tried opposite spins on the two atoms. The other methods ranked up to twelve of its configurations within 2 eV of its lowest, in that basis. Its own lowest few and each of theirs were then run in the triple-zeta basis, where each method gives its lowest. They all start from r²SCAN's orbitals, so they can miss a state that it puts higher or lacks, as where Hartree–Fock would part the two spins further, or slide into another of the same symmetry. No solution's stability was tested, so one may be a saddle point, and too high. For each free atom, up to eight within 2 eV were run in every method. A d-block atom was also run from every high-spin filling of its s and d orbitals, and of their hybrids. Under about 100 eV, Hartree–Fock then made a like search of its own for the pair, and gives the lower of its two results. MP2 and CCSD(T) weren't run on that search's states. The turning point of a head-on collision with that energy in the centre-of-mass frame, by interpolating each method's energies. MP2 and CCSD(T) freeze the inner shells of heavy pairs. Hartree–Fock has no correlation, so it's also tallied apart. Pairs of noble gases missed our check against 26 curves of 14 pairs, which were fitted to the scattering of fast beams between 1954 and 1974, and mostly come from one review (Leonas, Sov. Phys. Usp. 15, 266 (1973)). At the middles of those curves, from 0.4 to 78 eV, r²SCAN's closest approach is off by a mean 5.4% (the mark was 5%, the signed mean is +3.7% and the worst 13%), CCSD(T)'s by 5.4% and the ZBL formula's by 9.7%. In its changes between pairs, of a mean 0.61 Å, r²SCAN is off by 21% (the mark was a third), with the right sign in 219 of the 222 over 0.1 Å. Other pairs are unchecked."}, {"for": ["Tc"], "about": "All-electron calculations in PySCF, spin-unrestricted, with scalar relativity (spin-free X2C), Gaussian nuclei, density fitting and no spin–orbit coupling. The basis is Dyall's uncontracted all-electron triple-zeta one, to which we added even-tempered diffuse functions, and d and f functions in its gaps. It has no counterpoise correction. Of the functionals, r²SCAN is the main one, and only ωB97M-V has a term for dispersion. At each distance r²SCAN searched the spins and the numbers of filled σ, π, δ and φ orbitals, in the like double-zeta basis, with real orbitals and the symmetry C2v. It moved one electron at a time, tried the neighbouring distances' configurations and orbitals, and tried opposite spins on the two atoms. The other methods ranked up to twelve of its configurations within 2 eV of its lowest, in that basis. Its own lowest few and each of theirs were then run in the triple-zeta basis, where each method gives its lowest. They all start from r²SCAN's orbitals, so they can miss a state that it puts higher or lacks, as where Hartree–Fock would part the two spins further, or slide into another of the same symmetry. No solution's stability was tested, so one may be a saddle point, and too high. For each free atom, up to eight within 2 eV were run in every method. A d-block atom was also run from every high-spin filling of its s and d orbitals, and of their hybrids. Under about 100 eV, Hartree–Fock then made a like search of its own for the pair, and gives the lower of its two results. MP2 and CCSD(T) weren't run on that search's states. Since r²SCAN doesn't keep Tc's d⁵s², every method, with MP2 and CCSD(T), was also run under about 15 eV from the free atoms' Hartree–Fock orbitals, with Tc in that state and any spins opposed, and gives its lowest result. The turning point of a head-on collision with that energy in the centre-of-mass frame, by interpolating each method's energies. MP2 and CCSD(T) freeze the inner shells of heavy pairs. Hartree–Fock has no correlation, so it's also tallied apart. Pairs of noble gases missed our check against 26 curves of 14 pairs, which were fitted to the scattering of fast beams between 1954 and 1974, and mostly come from one review (Leonas, Sov. Phys. Usp. 15, 266 (1973)). At the middles of those curves, from 0.4 to 78 eV, r²SCAN's closest approach is off by a mean 5.4% (the mark was 5%, the signed mean is +3.7% and the worst 13%), CCSD(T)'s by 5.4% and the ZBL formula's by 9.7%. In its changes between pairs, of a mean 0.61 Å, r²SCAN is off by 21% (the mark was a third), with the right sign in 219 of the 222 over 0.1 Å. Other pairs are unchecked."}], "members": [{"member": "H", "r²SCAN": -10.6, "LDA": -10.8, "PBE0": -10.6, "ωB97M-V": -10.6, "Hartree–Fock": -10.3, "MP2": -10.9, "CCSD(T)": -10.8}, {"member": "He", "r²SCAN": -9.4, "LDA": -9.7, "PBE0": -9.3, "ωB97M-V": -9.3, "Hartree–Fock": -8.9, "MP2": -9.7, "CCSD(T)": -9.5}, {"member": "Li", "r²SCAN": -8.1, "LDA": -8.6, "PBE0": -8.0, "ωB97M-V": -8.0, "Hartree–Fock": -7.1, "MP2": -8.4, "CCSD(T)": -8.1}, {"member": "Be", "r²SCAN": -8.2, "LDA": -8.7, "PBE0": -8.1, "ωB97M-V": -8.0, "Hartree–Fock": -7.2, "MP2": -8.4, "CCSD(T)": -8.0}, {"member": "B", "r²SCAN": -9.5, "LDA": -10.0, "PBE0": -9.4, "ωB97M-V": -9.4, "Hartree–Fock": -8.8, "MP2": -9.6, "CCSD(T)": -9.3}, {"member": "C", "r²SCAN": -11.1, "LDA": -11.6, "PBE0": -11.1, "ωB97M-V": -11.0, "Hartree–Fock": -10.5, "MP2": -11.2, "CCSD(T)": -11.0}, {"member": "N", "r²SCAN": -12.2, "LDA": -12.7, "PBE0": -12.2, "ωB97M-V": -12.2, "Hartree–Fock": -11.6, "MP2": -12.5, "CCSD(T)": -12.3}, {"member": "O", "r²SCAN": -13.2, "LDA": -13.6, "PBE0": -13.1, "ωB97M-V": -13.0, "Hartree–Fock": -12.6, "MP2": -13.5, "CCSD(T)": -13.2}, {"member": "F", "r²SCAN": -12.4, "LDA": -12.9, "PBE0": -12.4, "ωB97M-V": -12.2, "Hartree–Fock": -11.9, "MP2": -12.7, "CCSD(T)": -12.4}, {"member": "Ne", "r²SCAN": -9.1, "LDA": -9.6, "PBE0": -9.1, "ωB97M-V": -9.0, "Hartree–Fock": -8.7, "MP2": -9.3, "CCSD(T)": -9.1}, {"member": "Na", "r²SCAN": -6.6, "LDA": -7.2, "PBE0": -6.5, "ωB97M-V": -6.4, "Hartree–Fock": -5.9, "MP2": -6.7, "CCSD(T)": -6.5}, {"member": "Mg", "r²SCAN": -4.6, "LDA": -5.0, "PBE0": -4.4, "ωB97M-V": -4.2, "Hartree–Fock": -3.8, "MP2": -4.5, "CCSD(T)": -4.3}, {"member": "Al", "r²SCAN": -4.4, "LDA": -4.8, "PBE0": -4.2, "ωB97M-V": -4.1, "Hartree–Fock": -3.6, "MP2": -4.4, "CCSD(T)": -4.1}, {"member": "Si", "r²SCAN": -5.1, "LDA": -5.6, "PBE0": -5.0, "ωB97M-V": -4.8, "Hartree–Fock": -4.0, "MP2": -5.0, "CCSD(T)": -4.7}, {"member": "P", "r²SCAN": -5.8, "LDA": -6.3, "PBE0": -5.7, "ωB97M-V": -5.5, "Hartree–Fock": -4.7, "MP2": -5.8, "CCSD(T)": -5.5}, {"member": "S", "r²SCAN": -6.2, "LDA": -6.8, "PBE0": -6.1, "ωB97M-V": -6.0, "Hartree–Fock": -5.2, "MP2": -6.4, "CCSD(T)": -6.0}, {"member": "Cl", "r²SCAN": -5.9, "LDA": -6.5, "PBE0": -5.8, "ωB97M-V": -5.6, "Hartree–Fock": -4.7, "MP2": -6.1, "CCSD(T)": -5.7}, {"member": "Ar", "r²SCAN": -4.5, "LDA": -5.1, "PBE0": -4.3, "ωB97M-V": -4.1, "Hartree–Fock": -3.2, "MP2": -4.7, "CCSD(T)": -4.2}, {"member": "K", "r²SCAN": -5.1, "LDA": -5.7, "PBE0": -4.9, "ωB97M-V": -4.7, "Hartree–Fock": -3.3, "MP2": -5.4, "CCSD(T)": -4.7}, {"member": "Ca", "r²SCAN": -6.4, "LDA": -7.0, "PBE0": -6.2, "ωB97M-V": -5.9, "Hartree–Fock": -4.7, "MP2": -6.6, "CCSD(T)": -5.9}, {"member": "Sc", "r²SCAN": -8.4, "LDA": -9.0, "PBE0": -8.2, "ωB97M-V": -7.9, "Hartree–Fock": -6.6}, {"member": "Ti", "r²SCAN": -10.1, "LDA": -10.7, "PBE0": -9.9, "ωB97M-V": -9.7, "Hartree–Fock": -8.2}, {"member": "V", "r²SCAN": -11.5, "LDA": -12.1, "PBE0": -11.3, "ωB97M-V": -11.2, "Hartree–Fock": -9.7, "MP2": -12.4, "CCSD(T)": -11.3}, {"member": "Cr", "r²SCAN": -12.6, "LDA": -13.2, "PBE0": -12.4, "ωB97M-V": -12.4, "Hartree–Fock": -10.9, "MP2": -13.6, "CCSD(T)": -12.6}, {"member": "Mn", "r²SCAN": -13.4, "LDA": -13.9, "PBE0": -13.2, "ωB97M-V": -13.0, "Hartree–Fock": -11.6, "MP2": -13.8, "CCSD(T)": -13.1}, {"member": "Fe", "r²SCAN": -14.0, "LDA": -14.5, "PBE0": -13.8, "ωB97M-V": -13.7, "Hartree–Fock": -12.5, "MP2": -14.4, "CCSD(T)": -13.9}, {"member": "Co", "r²SCAN": -13.9, "LDA": -14.3, "PBE0": -13.7, "ωB97M-V": -13.6, "Hartree–Fock": -12.7, "MP2": -14.3, "CCSD(T)": -13.8}, {"member": "Ni", "r²SCAN": -13.3, "LDA": -13.6, "PBE0": -13.1, "ωB97M-V": -13.0, "Hartree–Fock": -12.4, "MP2": -13.6, "CCSD(T)": -13.3}, {"member": "Cu", "r²SCAN": -12.0, "LDA": -12.2, "PBE0": -11.8, "ωB97M-V": -11.7, "Hartree–Fock": -11.5, "MP2": -12.1, "CCSD(T)": -11.9}, {"member": "Zn", "r²SCAN": -10.1, "LDA": -10.4, "PBE0": -10.0, "ωB97M-V": -9.9, "Hartree–Fock": -9.7, "MP2": -10.3, "CCSD(T)": -10.0}, {"member": "Ga", "r²SCAN": -9.3, "LDA": -9.6, "PBE0": -9.1, "ωB97M-V": -9.0, "Hartree–Fock": -8.5, "MP2": -9.4, "CCSD(T)": -9.1}, {"member": "Ge", "r²SCAN": -8.8, "LDA": -9.2, "PBE0": -8.7, "ωB97M-V": -8.5, "Hartree–Fock": -8.0, "MP2": -8.9, "CCSD(T)": -8.6}, {"member": "As", "r²SCAN": -8.3, "LDA": -8.8, "PBE0": -8.2, "ωB97M-V": -8.0, "Hartree–Fock": -7.4, "MP2": -8.5, "CCSD(T)": -8.2}, {"member": "Se", "r²SCAN": -7.7, "LDA": -8.2, "PBE0": -7.6, "ωB97M-V": -7.5, "Hartree–Fock": -6.8, "MP2": -7.6, "CCSD(T)": -7.4}, {"member": "Br", "r²SCAN": -6.6, "LDA": -7.2, "PBE0": -6.5, "ωB97M-V": -6.4, "Hartree–Fock": -5.7, "MP2": -6.7, "CCSD(T)": -6.4}, {"member": "Kr", "r²SCAN": -4.9, "LDA": -5.5, "PBE0": -4.8, "ωB97M-V": -4.6, "Hartree–Fock": -3.7, "MP2": -5.0, "CCSD(T)": -4.6}, {"member": "Rb", "r²SCAN": -4.9, "LDA": -5.5, "PBE0": -4.8, "ωB97M-V": -4.6, "Hartree–Fock": -3.6, "MP2": -5.1, "CCSD(T)": -4.6}, {"member": "Sr", "r²SCAN": -5.5, "LDA": -6.0, "PBE0": -5.4, "ωB97M-V": -5.1, "Hartree–Fock": -4.2, "MP2": -5.7, "CCSD(T)": -5.2}, {"member": "Y", "r²SCAN": -6.9, "LDA": -7.3, "PBE0": -6.7, "ωB97M-V": -6.5, "Hartree–Fock": -5.6, "MP2": -7.1, "CCSD(T)": -6.5}, {"member": "Nb", "r²SCAN": -9.2, "LDA": -9.7, "PBE0": -9.1, "ωB97M-V": -9.0, "Hartree–Fock": -7.9}, {"member": "Mo", "r²SCAN": -10.1, "LDA": -10.7, "PBE0": -10.1, "ωB97M-V": -10.0, "Hartree–Fock": -8.9}, {"member": "Tc", "r²SCAN": -10.8, "LDA": -11.3, "PBE0": -10.8, "ωB97M-V": -10.7, "Hartree–Fock": -9.7, "MP2": -11.3, "CCSD(T)": -10.7}, {"member": "Rh", "r²SCAN": -10.7, "LDA": -11.1, "PBE0": -10.6, "ωB97M-V": -10.5, "Hartree–Fock": -10.0, "MP2": -11.1, "CCSD(T)": -10.7}, {"member": "Pd", "r²SCAN": -9.7, "LDA": -10.0, "PBE0": -9.5, "ωB97M-V": -9.4, "Hartree–Fock": -9.2, "MP2": -10.0, "CCSD(T)": -9.6}, {"member": "Ag", "r²SCAN": -8.1, "LDA": -8.4, "PBE0": -7.9, "ωB97M-V": -7.8, "Hartree–Fock": -7.5, "MP2": -8.2, "CCSD(T)": -8.0}, {"member": "Cd", "r²SCAN": -6.4, "LDA": -6.7, "PBE0": -6.3, "ωB97M-V": -6.1, "Hartree–Fock": -5.8, "MP2": -6.5, "CCSD(T)": -6.2}, {"member": "In", "r²SCAN": -5.5, "LDA": -5.9, "PBE0": -5.4, "ωB97M-V": -5.2, "Hartree–Fock": -4.8, "MP2": -5.6, "CCSD(T)": -5.3}, {"member": "Sn", "r²SCAN": -4.7, "LDA": -5.3, "PBE0": -4.7, "ωB97M-V": -4.5, "Hartree–Fock": -3.9, "MP2": -4.9, "CCSD(T)": -4.5}, {"member": "Sb", "r²SCAN": -4.3, "LDA": -4.9, "PBE0": -4.3, "ωB97M-V": -4.1, "Hartree–Fock": -3.3, "MP2": -4.4, "CCSD(T)": -4.1}, {"member": "Te", "r²SCAN": -3.9, "LDA": -4.5, "PBE0": -3.8, "ωB97M-V": -3.7, "Hartree–Fock": -2.8, "MP2": -4.0, "CCSD(T)": -3.7}, {"member": "I", "r²SCAN": -3.1, "LDA": -3.7, "PBE0": -3.0, "ωB97M-V": -2.8, "Hartree–Fock": -1.8, "MP2": -3.3, "CCSD(T)": -2.9}, {"member": "Xe", "r²SCAN": -1.8, "LDA": -2.4, "PBE0": -1.6, "ωB97M-V": -1.4, "Hartree–Fock": -0.5, "MP2": -1.7, "CCSD(T)": -1.2}, {"member": "Cs", "r²SCAN": -2.1, "LDA": -2.8, "PBE0": -2.0, "ωB97M-V": -1.8, "Hartree–Fock": -0.7, "MP2": -2.0, "CCSD(T)": -1.6}, {"member": "Ba", "r²SCAN": -3.4, "LDA": -3.9, "PBE0": -3.2, "ωB97M-V": -2.9, "Hartree–Fock": -1.7, "MP2": -3.2, "CCSD(T)": -2.6}, {"member": "La", "r²SCAN": -5.3, "LDA": -5.9, "PBE0": -5.0, "ωB97M-V": -4.9, "Hartree–Fock": -3.2, "MP2": -5.1, "CCSD(T)": -4.5}, {"member": "Lu", "r²SCAN": -11.9, "LDA": -12.2, "PBE0": -11.7, "ωB97M-V": -11.5, "Hartree–Fock": -10.7}, {"member": "Hf", "r²SCAN": -12.1, "LDA": -12.5, "PBE0": -11.9, "ωB97M-V": -11.7, "Hartree–Fock": -10.9}, {"member": "Ta", "r²SCAN": -12.4, "LDA": -12.9, "PBE0": -12.3, "ωB97M-V": -12.2, "Hartree–Fock": -11.3}, {"member": "W", "r²SCAN": -12.8, "LDA": -13.3, "PBE0": -12.8, "ωB97M-V": -12.7, "Hartree–Fock": -11.7}, {"member": "Re", "r²SCAN": -13.0, "LDA": -13.4, "PBE0": -12.9, "ωB97M-V": -12.7, "Hartree–Fock": -12.0}, {"member": "Os", "r²SCAN": -12.9, "LDA": -13.4, "PBE0": -12.9, "ωB97M-V": -12.8, "Hartree–Fock": -12.2}, {"member": "Ir", "r²SCAN": -12.5, "LDA": -12.9, "PBE0": -12.4, "ωB97M-V": -12.3, "Hartree–Fock": -11.8}, {"member": "Pt", "r²SCAN": -11.6, "LDA": -11.9, "PBE0": -11.5, "ωB97M-V": -11.4, "Hartree–Fock": -11.0, "MP2": -11.8, "CCSD(T)": -11.5}, {"member": "Au", "r²SCAN": -10.0, "LDA": -10.3, "PBE0": -9.9, "ωB97M-V": -9.8, "Hartree–Fock": -9.5, "MP2": -10.2, "CCSD(T)": -9.9}, {"member": "Hg", "r²SCAN": -8.2, "LDA": -8.5, "PBE0": -8.1, "ωB97M-V": -8.0, "Hartree–Fock": -7.7, "MP2": -8.3, "CCSD(T)": -8.0}, {"member": "Tl", "r²SCAN": -7.1, "LDA": -7.6, "PBE0": -7.1, "ωB97M-V": -6.9, "Hartree–Fock": -6.6, "MP2": -7.3, "CCSD(T)": -7.0}, {"member": "Pb", "r²SCAN": -6.2, "LDA": -6.7, "PBE0": -6.2, "ωB97M-V": -6.1, "Hartree–Fock": -5.5, "MP2": -6.4, "CCSD(T)": -6.1}, {"member": "Bi", "r²SCAN": -5.6, "LDA": -6.2, "PBE0": -5.6, "ωB97M-V": -5.4, "Hartree–Fock": -4.7, "MP2": -5.7, "CCSD(T)": -5.4}], "agreement": {"margin": 0.5, "all methods but Hartree–Fock": {"on_each_member's_sign": {"agree": 68, "disagree": 0}, "on_each_pair's_order": {"agree": 2019, "disagree": 0, "too_close_to_tell": 259}}, "all methods": {"on_each_member's_sign": {"agree": 67, "disagree": 0, "too_close_to_tell": 1}, "on_each_pair's_order": {"agree": 1964, "disagree": 12, "too_close_to_tell": 302}}, "LDA against r²SCAN": {"on_each_member's_sign": {"agree": 68, "disagree": 0}, "on_each_pair's_order": {"agree": 2054, "disagree": 0, "too_close_to_tell": 224}, "mean_difference": -0.476, "mean_absolute_difference_as_percent_of_the_mean_size": 5.6, "mean_absolute_difference_in_changes_between_members_as_percent_of_their_mean_size": 3.4}, "PBE0 against r²SCAN": {"on_each_member's_sign": {"agree": 68, "disagree": 0}, "on_each_pair's_order": {"agree": 2062, "disagree": 0, "too_close_to_tell": 216}, "mean_difference": 0.115, "mean_absolute_difference_as_percent_of_the_mean_size": 1.4, "mean_absolute_difference_in_changes_between_members_as_percent_of_their_mean_size": 2.1}, "ωB97M-V against r²SCAN": {"on_each_member's_sign": {"agree": 68, "disagree": 0}, "on_each_pair's_order": {"agree": 2046, "disagree": 0, "too_close_to_tell": 232}, "mean_difference": 0.256, "mean_absolute_difference_as_percent_of_the_mean_size": 3.0, "mean_absolute_difference_in_changes_between_members_as_percent_of_their_mean_size": 3.3}, "MP2 against r²SCAN": {"on_each_member's_sign": {"agree": 57, "disagree": 0}, "on_each_pair's_order": {"agree": 1442, "disagree": 0, "too_close_to_tell": 154}, "mean_difference": -0.188, "mean_absolute_difference_as_percent_of_the_mean_size": 2.8, "mean_absolute_difference_in_changes_between_members_as_percent_of_their_mean_size": 5.6}, "CCSD(T) against r²SCAN": {"on_each_member's_sign": {"agree": 57, "disagree": 0}, "on_each_pair's_order": {"agree": 1437, "disagree": 0, "too_close_to_tell": 159}, "mean_difference": 0.198, "mean_absolute_difference_as_percent_of_the_mean_size": 2.7, "mean_absolute_difference_in_changes_between_members_as_percent_of_their_mean_size": 5.3}, "Hartree–Fock against r²SCAN": {"on_each_member's_sign": {"agree": 67, "disagree": 0, "too_close_to_tell": 1}, "on_each_pair's_order": {"agree": 1992, "disagree": 6, "too_close_to_tell": 280}, "mean_difference": 1.01, "mean_absolute_difference_as_percent_of_the_mean_size": 11.9, "mean_absolute_difference_in_changes_between_members_as_percent_of_their_mean_size": 12.6}}}, {"quantity": "the closest approach at 1000 eV, in Å", "methods_and_checks": [{"for": ["H", "He", "Li", "Be", "B", "C", "N", "O", "F", "Ne", "Na", "Mg", "Al", "Si", "P", "S", "Cl", "Ar", "K", "Ca", "Sc", "Ti", "V", "Cr", "Mn", "Fe", "Co", "Ni", "Cu", "Zn", "Ga", "Ge", "As", "Se", "Br", "Kr", "Rb", "Sr", "Y", "Nb", "Mo", "Rh", "Pd", "Ag", "Cd", "In", "Sn", "Sb", "Te", "I", "Xe", "Cs", "Ba", "La", "Lu", "Hf", "Ta", "W", "Re", "Os", "Ir", "Pt", "Au", "Hg", "Tl", "Pb", "Bi"], "about": "All-electron calculations in PySCF, spin-unrestricted, with scalar relativity (spin-free X2C), Gaussian nuclei, density fitting and no spin–orbit coupling. The basis is Dyall's uncontracted all-electron triple-zeta one, to which we added even-tempered diffuse functions, and d and f functions in its gaps. It has no counterpoise correction. Of the functionals, r²SCAN is the main one, and only ωB97M-V has a term for dispersion. At each distance r²SCAN searched the spins and the numbers of filled σ, π, δ and φ orbitals, in the like double-zeta basis, with real orbitals and the symmetry C2v. It moved one electron at a time, tried the neighbouring distances' configurations and orbitals, and tried opposite spins on the two atoms. The other methods ranked up to twelve of its configurations within 2 eV of its lowest, in that basis. Its own lowest few and each of theirs were then run in the triple-zeta basis, where each method gives its lowest. They all start from r²SCAN's orbitals, so they can miss a state that it puts higher or lacks, as where Hartree–Fock would part the two spins further, or slide into another of the same symmetry. No solution's stability was tested, so one may be a saddle point, and too high. For each free atom, up to eight within 2 eV were run in every method. A d-block atom was also run from every high-spin filling of its s and d orbitals, and of their hybrids. Under about 100 eV, Hartree–Fock then made a like search of its own for the pair, and gives the lower of its two results. MP2 and CCSD(T) weren't run on that search's states. The turning point of a head-on collision with that energy in the centre-of-mass frame, by interpolating each method's energies. MP2 and CCSD(T) freeze the inner shells of heavy pairs. Hartree–Fock has no correlation, so it's also tallied apart. Pairs of noble gases missed our check against 26 curves of 14 pairs, which were fitted to the scattering of fast beams between 1954 and 1974, and mostly come from one review (Leonas, Sov. Phys. Usp. 15, 266 (1973)). At the middles of those curves, from 0.4 to 78 eV, r²SCAN's closest approach is off by a mean 5.4% (the mark was 5%, the signed mean is +3.7% and the worst 13%), CCSD(T)'s by 5.4% and the ZBL formula's by 9.7%. In its changes between pairs, of a mean 0.61 Å, r²SCAN is off by 21% (the mark was a third), with the right sign in 219 of the 222 over 0.1 Å. Other pairs are unchecked."}, {"for": ["Tc"], "about": "All-electron calculations in PySCF, spin-unrestricted, with scalar relativity (spin-free X2C), Gaussian nuclei, density fitting and no spin–orbit coupling. The basis is Dyall's uncontracted all-electron triple-zeta one, to which we added even-tempered diffuse functions, and d and f functions in its gaps. It has no counterpoise correction. Of the functionals, r²SCAN is the main one, and only ωB97M-V has a term for dispersion. At each distance r²SCAN searched the spins and the numbers of filled σ, π, δ and φ orbitals, in the like double-zeta basis, with real orbitals and the symmetry C2v. It moved one electron at a time, tried the neighbouring distances' configurations and orbitals, and tried opposite spins on the two atoms. The other methods ranked up to twelve of its configurations within 2 eV of its lowest, in that basis. Its own lowest few and each of theirs were then run in the triple-zeta basis, where each method gives its lowest. They all start from r²SCAN's orbitals, so they can miss a state that it puts higher or lacks, as where Hartree–Fock would part the two spins further, or slide into another of the same symmetry. No solution's stability was tested, so one may be a saddle point, and too high. For each free atom, up to eight within 2 eV were run in every method. A d-block atom was also run from every high-spin filling of its s and d orbitals, and of their hybrids. Under about 100 eV, Hartree–Fock then made a like search of its own for the pair, and gives the lower of its two results. MP2 and CCSD(T) weren't run on that search's states. Since r²SCAN doesn't keep Tc's d⁵s², every method, with MP2 and CCSD(T), was also run under about 15 eV from the free atoms' Hartree–Fock orbitals, with Tc in that state and any spins opposed, and gives its lowest result. The turning point of a head-on collision with that energy in the centre-of-mass frame, by interpolating each method's energies. MP2 and CCSD(T) freeze the inner shells of heavy pairs. Hartree–Fock has no correlation, so it's also tallied apart. Pairs of noble gases missed our check against 26 curves of 14 pairs, which were fitted to the scattering of fast beams between 1954 and 1974, and mostly come from one review (Leonas, Sov. Phys. Usp. 15, 266 (1973)). At the middles of those curves, from 0.4 to 78 eV, r²SCAN's closest approach is off by a mean 5.4% (the mark was 5%, the signed mean is +3.7% and the worst 13%), CCSD(T)'s by 5.4% and the ZBL formula's by 9.7%. In its changes between pairs, of a mean 0.61 Å, r²SCAN is off by 21% (the mark was a third), with the right sign in 219 of the 222 over 0.1 Å. Other pairs are unchecked."}], "members": [{"member": "H", "r²SCAN": 0.221, "LDA": 0.221, "PBE0": 0.221, "ωB97M-V": 0.221, "Hartree–Fock": 0.221, "MP2": 0.221, "CCSD(T)": 0.221}, {"member": "He", "r²SCAN": 0.295, "LDA": 0.295, "PBE0": 0.295, "ωB97M-V": 0.295, "Hartree–Fock": 0.295, "MP2": 0.295, "CCSD(T)": 0.295}, {"member": "Li", "r²SCAN": 0.345, "LDA": 0.345, "PBE0": 0.345, "ωB97M-V": 0.345, "Hartree–Fock": 0.345, "MP2": 0.345, "CCSD(T)": 0.345}, {"member": "Be", "r²SCAN": 0.383, "LDA": 0.382, "PBE0": 0.383, "ωB97M-V": 0.383, "Hartree–Fock": 0.383, "MP2": 0.383, "CCSD(T)": 0.383}, {"member": "B", "r²SCAN": 0.412, "LDA": 0.411, "PBE0": 0.412, "ωB97M-V": 0.412, "Hartree–Fock": 0.412, "MP2": 0.412, "CCSD(T)": 0.412}, {"member": "C", "r²SCAN": 0.435, "LDA": 0.434, "PBE0": 0.435, "ωB97M-V": 0.435, "Hartree–Fock": 0.435, "MP2": 0.435, "CCSD(T)": 0.435}, {"member": "N", "r²SCAN": 0.455, "LDA": 0.455, "PBE0": 0.455, "ωB97M-V": 0.456, "Hartree–Fock": 0.456, "MP2": 0.455, "CCSD(T)": 0.455}, {"member": "O", "r²SCAN": 0.473, "LDA": 0.473, "PBE0": 0.473, "ωB97M-V": 0.473, "Hartree–Fock": 0.474, "MP2": 0.473, "CCSD(T)": 0.473}, {"member": "F", "r²SCAN": 0.49, "LDA": 0.489, "PBE0": 0.49, "ωB97M-V": 0.49, "Hartree–Fock": 0.49, "MP2": 0.49, "CCSD(T)": 0.49}, {"member": "Ne", "r²SCAN": 0.507, "LDA": 0.506, "PBE0": 0.507, "ωB97M-V": 0.507, "Hartree–Fock": 0.507, "MP2": 0.506, "CCSD(T)": 0.507}, {"member": "Na", "r²SCAN": 0.522, "LDA": 0.521, "PBE0": 0.522, "ωB97M-V": 0.522, "Hartree–Fock": 0.522, "MP2": 0.521, "CCSD(T)": 0.522}, {"member": "Mg", "r²SCAN": 0.536, "LDA": 0.535, "PBE0": 0.536, "ωB97M-V": 0.536, "Hartree–Fock": 0.536, "MP2": 0.535, "CCSD(T)": 0.535}, {"member": "Al", "r²SCAN": 0.547, "LDA": 0.546, "PBE0": 0.547, "ωB97M-V": 0.548, "Hartree–Fock": 0.548, "MP2": 0.546, "CCSD(T)": 0.546}, {"member": "Si", "r²SCAN": 0.558, "LDA": 0.557, "PBE0": 0.558, "ωB97M-V": 0.558, "Hartree–Fock": 0.558, "MP2": 0.559, "CCSD(T)": 0.559}, {"member": "P", "r²SCAN": 0.567, "LDA": 0.566, "PBE0": 0.567, "ωB97M-V": 0.567, "Hartree–Fock": 0.568, "MP2": 0.567, "CCSD(T)": 0.568}, {"member": "S", "r²SCAN": 0.575, "LDA": 0.574, "PBE0": 0.575, "ωB97M-V": 0.575, "Hartree–Fock": 0.576, "MP2": 0.575, "CCSD(T)": 0.575}, {"member": "Cl", "r²SCAN": 0.583, "LDA": 0.582, "PBE0": 0.583, "ωB97M-V": 0.583, "Hartree–Fock": 0.583, "MP2": 0.583, "CCSD(T)": 0.583}, {"member": "Ar", "r²SCAN": 0.591, "LDA": 0.59, "PBE0": 0.591, "ωB97M-V": 0.592, "Hartree–Fock": 0.592, "MP2": 0.591, "CCSD(T)": 0.591}, {"member": "K", "r²SCAN": 0.599, "LDA": 0.597, "PBE0": 0.599, "ωB97M-V": 0.599, "Hartree–Fock": 0.599, "MP2": 0.598, "CCSD(T)": 0.599}, {"member": "Ca", "r²SCAN": 0.605, "LDA": 0.604, "PBE0": 0.605, "ωB97M-V": 0.605, "Hartree–Fock": 0.605, "MP2": 0.604, "CCSD(T)": 0.605}, {"member": "Sc", "r²SCAN": 0.61, "LDA": 0.609, "PBE0": 0.61, "ωB97M-V": 0.61, "Hartree–Fock": 0.611}, {"member": "Ti", "r²SCAN": 0.614, "LDA": 0.613, "PBE0": 0.614, "ωB97M-V": 0.615, "Hartree–Fock": 0.615}, {"member": "V", "r²SCAN": 0.619, "LDA": 0.618, "PBE0": 0.619, "ωB97M-V": 0.619, "Hartree–Fock": 0.62, "MP2": 0.618, "CCSD(T)": 0.618}, {"member": "Cr", "r²SCAN": 0.623, "LDA": 0.622, "PBE0": 0.623, "ωB97M-V": 0.623, "Hartree–Fock": 0.624, "MP2": 0.622, "CCSD(T)": 0.623}, {"member": "Mn", "r²SCAN": 0.627, "LDA": 0.626, "PBE0": 0.627, "ωB97M-V": 0.628, "Hartree–Fock": 0.629}, {"member": "Fe", "r²SCAN": 0.632, "LDA": 0.631, "PBE0": 0.632, "ωB97M-V": 0.632, "Hartree–Fock": 0.633}, {"member": "Co", "r²SCAN": 0.636, "LDA": 0.635, "PBE0": 0.636, "ωB97M-V": 0.636, "Hartree–Fock": 0.637}, {"member": "Ni", "r²SCAN": 0.641, "LDA": 0.64, "PBE0": 0.641, "ωB97M-V": 0.641, "Hartree–Fock": 0.641}, {"member": "Cu", "r²SCAN": 0.646, "LDA": 0.645, "PBE0": 0.646, "ωB97M-V": 0.646, "Hartree–Fock": 0.646}, {"member": "Zn", "r²SCAN": 0.651, "LDA": 0.651, "PBE0": 0.652, "ωB97M-V": 0.652, "Hartree–Fock": 0.652}, {"member": "Ga", "r²SCAN": 0.656, "LDA": 0.656, "PBE0": 0.656, "ωB97M-V": 0.657, "Hartree–Fock": 0.657}, {"member": "Ge", "r²SCAN": 0.661, "LDA": 0.66, "PBE0": 0.661, "ωB97M-V": 0.662, "Hartree–Fock": 0.662}, {"member": "As", "r²SCAN": 0.666, "LDA": 0.665, "PBE0": 0.666, "ωB97M-V": 0.666, "Hartree–Fock": 0.666, "MP2": 0.665, "CCSD(T)": 0.665}, {"member": "Se", "r²SCAN": 0.67, "LDA": 0.669, "PBE0": 0.67, "ωB97M-V": 0.67, "Hartree–Fock": 0.67, "MP2": 0.67, "CCSD(T)": 0.671}, {"member": "Br", "r²SCAN": 0.675, "LDA": 0.674, "PBE0": 0.675, "ωB97M-V": 0.675, "Hartree–Fock": 0.675, "MP2": 0.675, "CCSD(T)": 0.675}, {"member": "Kr", "r²SCAN": 0.68, "LDA": 0.679, "PBE0": 0.68, "ωB97M-V": 0.681, "Hartree–Fock": 0.681, "MP2": 0.68, "CCSD(T)": 0.681}, {"member": "Rb", "r²SCAN": 0.685, "LDA": 0.684, "PBE0": 0.685, "ωB97M-V": 0.685, "Hartree–Fock": 0.686, "MP2": 0.685, "CCSD(T)": 0.685}, {"member": "Sr", "r²SCAN": 0.689, "LDA": 0.688, "PBE0": 0.689, "ωB97M-V": 0.689, "Hartree–Fock": 0.69, "MP2": 0.689, "CCSD(T)": 0.689}, {"member": "Y", "r²SCAN": 0.692, "LDA": 0.691, "PBE0": 0.692, "ωB97M-V": 0.693, "Hartree–Fock": 0.693, "MP2": 0.692, "CCSD(T)": 0.693}, {"member": "Nb", "r²SCAN": 0.699, "LDA": 0.698, "PBE0": 0.699, "ωB97M-V": 0.699, "Hartree–Fock": 0.699}, {"member": "Mo", "r²SCAN": 0.702, "LDA": 0.701, "PBE0": 0.702, "ωB97M-V": 0.702, "Hartree–Fock": 0.703}, {"member": "Tc", "r²SCAN": 0.705, "LDA": 0.704, "PBE0": 0.705, "ωB97M-V": 0.705, "Hartree–Fock": 0.706, "MP2": 0.704, "CCSD(T)": 0.705}, {"member": "Rh", "r²SCAN": 0.713, "LDA": 0.711, "PBE0": 0.712, "ωB97M-V": 0.713, "Hartree–Fock": 0.713, "MP2": 0.712, "CCSD(T)": 0.712}, {"member": "Pd", "r²SCAN": 0.717, "LDA": 0.716, "PBE0": 0.717, "ωB97M-V": 0.717, "Hartree–Fock": 0.717, "MP2": 0.716, "CCSD(T)": 0.717}, {"member": "Ag", "r²SCAN": 0.722, "LDA": 0.721, "PBE0": 0.722, "ωB97M-V": 0.722, "Hartree–Fock": 0.723}, {"member": "Cd", "r²SCAN": 0.727, "LDA": 0.726, "PBE0": 0.727, "ωB97M-V": 0.727, "Hartree–Fock": 0.727}, {"member": "In", "r²SCAN": 0.731, "LDA": 0.73, "PBE0": 0.731, "ωB97M-V": 0.731, "Hartree–Fock": 0.732}, {"member": "Sn", "r²SCAN": 0.734, "LDA": 0.733, "PBE0": 0.734, "ωB97M-V": 0.735, "Hartree–Fock": 0.735}, {"member": "Sb", "r²SCAN": 0.737, "LDA": 0.736, "PBE0": 0.737, "ωB97M-V": 0.738, "Hartree–Fock": 0.739}, {"member": "Te", "r²SCAN": 0.74, "LDA": 0.739, "PBE0": 0.74, "ωB97M-V": 0.741, "Hartree–Fock": 0.742}, {"member": "I", "r²SCAN": 0.743, "LDA": 0.742, "PBE0": 0.743, "ωB97M-V": 0.744, "Hartree–Fock": 0.745, "MP2": 0.743, "CCSD(T)": 0.744}, {"member": "Xe", "r²SCAN": 0.747, "LDA": 0.745, "PBE0": 0.747, "ωB97M-V": 0.747, "Hartree–Fock": 0.749}, {"member": "Cs", "r²SCAN": 0.749, "LDA": 0.747, "PBE0": 0.749, "ωB97M-V": 0.749, "Hartree–Fock": 0.751}, {"member": "Ba", "r²SCAN": 0.75, "LDA": 0.748, "PBE0": 0.75, "ωB97M-V": 0.75, "Hartree–Fock": 0.753, "MP2": 0.751, "CCSD(T)": 0.752}, {"member": "La", "r²SCAN": 0.749, "LDA": 0.748, "PBE0": 0.749, "ωB97M-V": 0.75, "Hartree–Fock": 0.752, "MP2": 0.75, "CCSD(T)": 0.751}, {"member": "Lu", "r²SCAN": 0.746, "LDA": 0.745, "PBE0": 0.746, "ωB97M-V": 0.746, "Hartree–Fock": 0.746}, {"member": "Hf", "r²SCAN": 0.747, "LDA": 0.746, "PBE0": 0.747, "ωB97M-V": 0.748, "Hartree–Fock": 0.747}, {"member": "Ta", "r²SCAN": 0.749, "LDA": 0.748, "PBE0": 0.749, "ωB97M-V": 0.749, "Hartree–Fock": 0.749}, {"member": "W", "r²SCAN": 0.751, "LDA": 0.749, "PBE0": 0.75, "ωB97M-V": 0.751, "Hartree–Fock": 0.751}, {"member": "Re", "r²SCAN": 0.753, "LDA": 0.752, "PBE0": 0.753, "ωB97M-V": 0.753, "Hartree–Fock": 0.753}, {"member": "Os", "r²SCAN": 0.756, "LDA": 0.755, "PBE0": 0.756, "ωB97M-V": 0.756, "Hartree–Fock": 0.756}, {"member": "Ir", "r²SCAN": 0.759, "LDA": 0.758, "PBE0": 0.759, "ωB97M-V": 0.759, "Hartree–Fock": 0.759}, {"member": "Pt", "r²SCAN": 0.763, "LDA": 0.762, "PBE0": 0.762, "ωB97M-V": 0.763, "Hartree–Fock": 0.763}, {"member": "Au", "r²SCAN": 0.767, "LDA": 0.766, "PBE0": 0.767, "ωB97M-V": 0.767, "Hartree–Fock": 0.767}, {"member": "Hg", "r²SCAN": 0.772, "LDA": 0.771, "PBE0": 0.772, "ωB97M-V": 0.772, "Hartree–Fock": 0.772}, {"member": "Tl", "r²SCAN": 0.776, "LDA": 0.775, "PBE0": 0.776, "ωB97M-V": 0.776, "Hartree–Fock": 0.776}, {"member": "Pb", "r²SCAN": 0.78, "LDA": 0.778, "PBE0": 0.779, "ωB97M-V": 0.78, "Hartree–Fock": 0.78}, {"member": "Bi", "r²SCAN": 0.783, "LDA": 0.782, "PBE0": 0.783, "ωB97M-V": 0.783, "Hartree–Fock": 0.784}], "agreement": {"margin": 0.005, "all methods but Hartree–Fock": {"on_each_member's_sign": {"agree": 68, "disagree": 0}, "on_each_pair's_order": {"agree": 2200, "disagree": 0, "too_close_to_tell": 78}}, "all methods": {"on_each_member's_sign": {"agree": 68, "disagree": 0}, "on_each_pair's_order": {"agree": 2195, "disagree": 0, "too_close_to_tell": 83}}, "LDA against r²SCAN": {"on_each_member's_sign": {"agree": 68, "disagree": 0}, "on_each_pair's_order": {"agree": 2203, "disagree": 0, "too_close_to_tell": 75}, "mean_difference": -0.001, "mean_absolute_difference_as_percent_of_the_mean_size": 0.2, "mean_absolute_difference_in_changes_between_members_as_percent_of_their_mean_size": 0.3}, "PBE0 against r²SCAN": {"on_each_member's_sign": {"agree": 68, "disagree": 0}, "on_each_pair's_order": {"agree": 2204, "disagree": 0, "too_close_to_tell": 74}, "mean_difference": -4.41e-05, "mean_absolute_difference_as_percent_of_the_mean_size": 0.0, "mean_absolute_difference_in_changes_between_members_as_percent_of_their_mean_size": 0.1}, "ωB97M-V against r²SCAN": {"on_each_member's_sign": {"agree": 68, "disagree": 0}, "on_each_pair's_order": {"agree": 2200, "disagree": 0, "too_close_to_tell": 78}, "mean_difference": 0.000235, "mean_absolute_difference_as_percent_of_the_mean_size": 0.0, "mean_absolute_difference_in_changes_between_members_as_percent_of_their_mean_size": 0.3}, "MP2 against r²SCAN": {"on_each_member's_sign": {"agree": 35, "disagree": 0}, "on_each_pair's_order": {"agree": 586, "disagree": 0, "too_close_to_tell": 9}, "mean_difference": -0.000257, "mean_absolute_difference_as_percent_of_the_mean_size": 0.1, "mean_absolute_difference_in_changes_between_members_as_percent_of_their_mean_size": 0.4}, "CCSD(T) against r²SCAN": {"on_each_member's_sign": {"agree": 35, "disagree": 0}, "on_each_pair's_order": {"agree": 586, "disagree": 0, "too_close_to_tell": 9}, "mean_difference": 0.000143, "mean_absolute_difference_as_percent_of_the_mean_size": 0.1, "mean_absolute_difference_in_changes_between_members_as_percent_of_their_mean_size": 0.5}, "Hartree–Fock against r²SCAN": {"on_each_member's_sign": {"agree": 68, "disagree": 0}, "on_each_pair's_order": {"agree": 2197, "disagree": 0, "too_close_to_tell": 81}, "mean_difference": 0.000632, "mean_absolute_difference_as_percent_of_the_mean_size": 0.1, "mean_absolute_difference_in_changes_between_members_as_percent_of_their_mean_size": 0.6}}}]}